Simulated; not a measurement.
{"material": "amorphous Hf₇₇Al₁₅Zr₈ oxynitride with 22% N", "nominal_atomic_percent": {"Al": 5.49, "Hf": 28.16, "N": 13.95, "O": 49.47, "Zr": 2.93}, "how_its_cells_were_made": "The learned potential PET-MAD-S 1.6 cooled 6 melts of about 99 atoms (starting temperature 4300 to 4500 K) at 94 to 99 K/ps, with its pressure corrected to DFT's, to 45% of their starting temperature, and then to 300 K in a few ps. VASP, in r²SCAN+rVV10 without spin, then relaxed each glass's atoms and volume at 0 K. Springs kept the hot anions from pairing. So fast a quench leaves more disorder than a real glass has, and the composition may really crystallise or unmix.", "cell": "Number 5 of 6. One cell's values scatter about the glass's.", "atoms_in_the_cell": {"Al": 5, "Hf": 27, "N": 13, "O": 48, "Zr": 3}, "structure": {"method": "A learned potential's quench, last relaxed in r²SCAN+rVV10 by our DFT code.", "cubic_cell_side_angstrom": 10.572, "positions_angstrom": {"Al": [[5.36, 3.19, 2.33], [0.2, 4.94, 3.36], [8.71, 9.1, 7.31], [6.64, 0.3, 7.85], [6.76, 8.55, 2.4]], "Hf": [[9.72, 5.02, 0.69], [5.98, 0.49, 4.69], [9.01, 10.24, 4.65], [0.14, 7.89, 9.56], [2.88, 9.34, 5.92], [7.54, 2.68, 10.09], [6.45, 8.55, 10.04], [5.84, 5.33, 0.02], [2.37, 5.41, 0.59], [3.43, 7.04, 8.35], [0.59, 3.77, 8.16], [3.29, 0.33, 2.85], [2.74, 4.85, 5.6], [5.97, 0.5, 1.15], [0.38, 7.29, 6.12], [6.97, 5.66, 2.78], [3.23, 9.08, 0.44], [8.07, 5.77, 8.03], [4.1, 7.72, 2.99], [0.87, 0.38, 8.77], [3.83, 2.3, 10.23], [8.52, 2.8, 3.1], [9.38, 10.25, 1.44], [5.3, 6.85, 5.69], [0.71, 7.9, 2.8], [3.42, 1.8, 6.69], [5.47, 4.16, 7.25]], "N": [[5.63, 2.76, 0.52], [0.77, 5.99, 1.84], [6.81, 5.54, 6.45], [0.86, 4.44, 10.1], [3.54, 6.49, 4.58], [7.96, 0.08, 6.46], [4.12, 5.57, 7.08], [5.12, 9.22, 1.7], [5.12, 1.45, 3.04], [7.61, 9.47, 0.94], [6.17, 7.28, 3.77], [2.39, 9.03, 2.41], [3.67, 0.56, 0.66]], "O": [[9.69, 3.24, 4.77], [1.74, 9.39, 9.7], [1.84, 3.02, 6.61], [4.36, 3.35, 5.66], [4.39, 2.61, 8.27], [2.65, 0.92, 4.86], [6.73, 3.71, 3.36], [6.68, 6.97, 1.19], [7.2, 9.04, 8.24], [10.29, 1.87, 7.93], [10.42, 3.41, 2.25], [1.86, 2.11, 9.36], [10.48, 8.56, 0.85], [8.93, 5.19, 2.92], [0.28, 6.4, 4.37], [2.81, 3.42, 1.0], [9.37, 8.58, 5.74], [4.46, 8.3, 9.56], [5.11, 4.95, 1.99], [5.22, 0.6, 6.61], [1.67, 1.48, 2.48], [7.88, 1.56, 1.37], [4.03, 5.31, 9.73], [1.2, 5.46, 6.9], [1.33, 8.7, 4.88], [1.86, 6.85, 9.67], [4.31, 9.57, 4.37], [4.44, 8.26, 6.83], [9.63, 8.99, 3.1], [6.61, 6.7, 9.23], [6.73, 4.28, 8.97], [9.28, 6.45, 10.01], [7.4, 1.98, 8.11], [7.67, 1.69, 4.62], [7.17, 9.85, 3.65], [3.54, 7.03, 1.22], [9.99, 9.54, 8.47], [6.11, 0.25, 9.65], [9.72, 1.0, 3.09], [9.47, 3.07, 10.36], [7.64, 4.5, 0.81], [1.61, 4.01, 4.08], [1.91, 8.01, 7.29], [10.38, 0.87, 5.57], [9.52, 7.2, 7.68], [0.02, 0.68, 0.12], [9.26, 4.19, 7.6], [2.39, 0.15, 7.36]], "Zr": [[0.86, 2.46, 0.69], [0.85, 2.06, 4.25], [8.86, 2.09, 6.52]]}}, "density": {"method": "The volume that VASP's r²SCAN+rVV10 gave after the learned potential's quench.", "known_error": "It was 4% from the measured density (root mean square) in 45 oxide glasses and dense films.", "g_per_cm3": 8.68}, "thermal_conductivity": {"method": "Calculated by the harmonic theory of Allen and Feldman, in r²SCAN+rVV10 without spin, by our plane-wave PAW DFT code. That relaxed the cell's atoms again at its volume, to 0.003 eV/Å, and found its force constants by perturbation theory, at 500 eV and Γ. They were interpolated to 4×4×4 wavevectors, with the long-ranged forces of the Born charges. A mode's diffusivity sums its couplings to the others by the heat flux, and we gave that sum's delta function a Gaussian's standard deviation of 1.3 meV, which is four spacings of the lower half of the modes. The modes have Bose–Einstein statistics, and the structure is frozen at every temperature. Anharmonicity, the long free paths of sound waves, any electrons' heat and a film's interfaces are left out.", "known_error": "It usually reads low, and it failed its check on films. For about 55 bulk oxide glasses at room temperature, it gave a median 0.8 of the measured value, and 0.65 to 1.1 for eight in ten. About a quarter of those were measured as diffusivities, which we multiplied by our own heat capacities. For 19 oxide and nitride films the median was 0.8 too, but that range was 0.5 to 1.6, and it predicted the changes between one laboratory's films no better than assuming none. In–Zn and In–Ga–Zn oxides read 0.45 to 0.75, and no oxide of Hf or Zr could be checked. Other temperatures are nearly unchecked, and the cold values can be much lower still, as Si₃N₄'s was at 100 K.", "at_300_k_w_per_m_k": 0.802, "along_x_y_and_z_at_300_k_w_per_m_k": [0.756, 0.841, 0.81], "by_temperature_w_per_m_k": {"100 K": 0.377, "150 K": 0.529, "200 K": 0.648, "250 K": 0.737, "300 K": 0.802, "400 K": 0.885, "500 K": 0.931, "600 K": 0.959}}, "dielectric_response": {"method": "Perturbation theory in r²SCAN+rVV10 by our DFT code, on a shifted 2×2×2 mesh, with the ions' part from the harmonic modes at Γ. One soft mode can dominate that part in a cell.", "known_error": "These weren't themselves checked against measurements. In 356 oxide cells both constants were a median 2% above those of a method in VASP, whose static constant erred by about 25% against measured oxides. That one was 1.6 to 1.8 times too high for five of nine films with much La or Zr, and only 0.4 to 0.6 of the four highest measured constants, those of Nb₂O₅, SrTa₂O₆, LaLuO₃ and a bismuth borate.", "electronic_dielectric_constant": 4.87, "static_dielectric_constant": 21.8, "mean_born_charges_e": {"Al": 3.04, "Hf": 4.85, "N": -3.06, "O": -2.53, "Zr": 5.08}}, "run_times": ["r²SCAN+rVV10 relaxation, perturbation theory with a field and Allen–Feldman sums in our DFT code (96 atoms): 714 s on 16 vCPUs (AMD EPYC)."]}